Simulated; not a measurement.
{"material": "Im-3m Cr(110) on F-43m SiC(110)", "family": "metals on semiconductors and insulators", "design": {"substrate": "SiC", "film": "Cr", "fit": 1}, "method": "One abrupt interface between two stoichiometric slabs in vacuum, at 0 K, with the film strained to the substrate. Indices are on the axes of each space group's standard setting. Each crystal was relaxed beforehand in r²SCAN+rVV10 in VASP. The learned potential PET-MAD ranked its faces and endings, and with D3 chose the arrangement, and but for magnetic metals and some other magnets set the film's thinning and inner displacements and each slab's far face, which DFT holds as they are. r²SCAN+rVV10 in our DFT code (PAW, 480 eV, dipole correction) relaxed up to 6 Å on each side of the interface, and the same atoms of each slab alone, for up to three pairs of endings. The values are those of the pair with the highest work of separation less the cost of its two cuts, which is the potential's less what the bare slabs gain in DFT. Band edges are those of the unstrained bulk crystals in HSE06, plus any spin–orbit shift from r²SCAN in VASP, lined up by the atoms' potentials in each slab's middle, and followed to the interface along any field there.", "check_against_measurements": {"summary": "The barriers were compared with published measurements on 249 pairs, whatever face was measured and with a pair's two barriers related by its measured gap, and were 0.45 eV off for electrons and 0.53 for holes (root mean square), with the largest misses on wide gaps. Their differences between two substrates under one metal beat predicting none, though for electrons only narrowly without the gaps of over 5 eV, but those between two metals on one substrate didn't: they were 0.44 eV off against 0.38, though 70% of those measured at 0.2 eV or more had the right sign. The works were compared with those of 62 pairs, mostly from liquid drops on ceramics or glass and then raised by 28% (the median by which the solid metals' calculated surface energies exceed their liquids' measured surface tensions), and were 0.76 J/m² too high on average, most of all on nitrides, SiC and diamond, and their differences were worse than predicting none (1.04 against 0.54 J/m²). The dipole is unchecked. Where two metals' barriers were calculated to differ by 0.65 eV or more, the measured difference was typically a third of that, so a ranking of metals is the calculation's, and may not hold in real contacts. The 25 electron barriers that were calculated at 0.6 eV or less, with 1.5 eV or more for holes, were 0.5 eV too low on average. About a fifth of the library was added after this comparison: most of its magnets, ordered alloys and semimetals, every crystal of over 24 atoms, and those with Pr, Nd or a noble gas. Eleven electron barriers with those metals, seven of them Cr's, were then 0.77 eV off, or 0.43 without Cr on BN, which was 2.2 eV too low. Three more were stopped unfinished.", "properties": {"electron barrier": {"bar": "missed, with an error in a change of substrate of 0.63 eV, against a bar of 0.40 and 1.31 for predicting no change", "least_change_taken_as_resolved": "0.65 eV"}, "hole barrier": {"bar": "missed, with an error in a change of substrate of 0.80 eV, against a bar of 0.40 and 1.71 for predicting no change", "least_change_taken_as_resolved": "0.8 eV"}}, "failed": {"a barrier's change between two metals on one substrate": "an error of 0.44 eV, against a bar of 0.40 and 0.38 for predicting no change", "work of separation": "an error in a change of 1.04 J/m², against a bar of 0.45 and 0.54 for predicting no change"}}, "known_limit": "Against measurements of liquid metals on crystals with a gap, this method's works of separation did worse than predicting no change. They are those of ideal, clean faces, and can be many times the measured ones, above all on diamond, SiC and nitrides. Our DFT code often warns that a k-mesh, which is shifted off Γ, lacks the crystal's symmetry. For 107 bulk crystals with that warning, the HSE06 gaps were within 0.1 eV of VASP's. Its effect on the slabs is untested.", "warnings": ["r²SCAN makes chromium's moments several times too large, and its real order is a spin-density wave, so these values needn't be real chromium's.", "Chromium's calculated lattice constant is 2.3% over the measured one, so the strains aren't real chromium's.", "Nothing tests how far the two crystals would react in time, or whether this interface could be grown. Other faces, endings or oxygen contents can give very different values."], "caution": "Some of these results are doubtful; see the notes after them.", "substrate": {"formula": "SiC", "space_group": "F-43m", "lattice_lengths_A": [4.35, 4.35, 4.35], "face": "(110)", "cells_in_the_ending": 1, "outer_planes_before_relaxing": "SiC, SiC at 1.5 Å", "on_the_relaxed_bare_face": "each element's outermost atom lies at a depth of 0.0 Å for C and 0.2 Å for Si", "hse06_gap_eV": 2.22, "r2scan_rvv10_gap_without_spin_orbit_coupling_eV": 1.68, "spin_orbit_coupling_included": false, "bare_ionisation_energy_eV": 6.72, "bare_electron_affinity_eV": 4.5}, "film": {"formula": "Cr", "space_group": "Im-3m", "lattice_lengths_A": [2.951, 2.951, 2.951], "face": "(110)", "cells_in_the_ending": 1, "outer_planes_before_relaxing": "Cr₂, Cr₂ at 2.1 Å", "space_group_note": "The group is that without the spins. The cell was relaxed in a magnetic order of lower symmetry.", "note": "The lattice lengths are the unstrained crystal's, and the bare levels the strained film's.", "bare_work_function_eV": 4.41}, "fit": "1 cell of Cr(110) on 1 of SiC(110), with [001] along [1-10], in 13.4 Å² and 36 atoms; the film is strained by +4.2% and +4.2% in the plane and −4.7% along its normal", "values": {"electron_barrier_eV": 0.38, "hole_barrier_eV": 1.85, "work_of_separation_J_per_m2": 4.58, "shortest_distance_across_A": 2.15, "interface_dipole_eV": -0.46}, "standard_errors": {}, "definitions": {"electron_barrier_eV": "The substrate's conduction edge less the Fermi level.", "hole_barrier_eV": "The Fermi level less the substrate's valence edge.", "work_of_separation_J_per_m2": "The energy to part the interface into two relaxed slabs, with the film still strained.", "shortest_distance_across_A": "The shortest distance between an atom of the substrate and one of the film.", "interface_dipole_eV": "How far joining raises the film's levels against the substrate's, from where a common vacuum level puts them."}, "search": ["the learned potential PET-MAD, with D3's dispersion, relaxed 32 placings, and has a work of separation of 5.48 J/m² for this one", "SiC ends, before relaxing and in one cell of its face, in SiC, SiC at 1.5 Å", "Cr ends, before relaxing and in one cell of its face, in Cr₂, Cr₂ at 2.1 Å", "the potential has no spin, and was given V in place of Cr", "in the search, magnetic Cr kept its bulk's structure throughout"], "other_endings": [], "bonding": "shortest distance across 2.15 Å (Cr–C, the film's atom first); contacts within 1.17 times their covalent radii and 0.7 Å of both atoms' shortest: Cr–C 22.4 per nm² at 2.15–2.51 Å, Cr–Si 29.9 per nm² at 2.48–2.84 Å", "magnetism": ["bulk Cr is antiferromagnetic, with 2.7 µB on Cr, which came lowest from 3 collinear starts in VASP's r²SCAN before it was relaxed, by 293 meV for each magnetic atom; longer and non-collinear orders weren't tried, and the real crystal's may differ", "in our DFT code's spheres, which differ from VASP's, its magnetic atoms nearest the interface have 2.4 to 3.0 µB on Cr, against 3.2 µB on Cr at the bare face; inside the slab they have 2.6 µB on Cr", "Cr's cells are counted as magnetic ones, and its slab's moments needn't cancel", "with spins started as in the bulk, the joined cell has −0.1 µB, and its parts 0.0"], "moments_of_the_structures_atoms_bohr_magnetons": [-0.0, 0.0, -0.0, -0.0, -0.0, -0.0, -0.0, -0.0, -0.0, -0.0, -0.0, -0.0, -0.0, -0.0, -0.0, -0.0, -0.0, -0.0, -0.0, 0.0, -0.0, -0.02, -0.01, 0.06, 3.16, -3.16, 2.63, -2.63, 2.65, -2.64, 2.71, -2.71, 2.79, -2.53, 2.37, -2.98], "structure": {"cell_A": [[3.076, 0.0, 0.0], [0.0, 4.35, 0.0], [0.0, 0.0, 43.2]], "symbols": "Si C Si C Si C Si C Si C Si C Si C Si C Si C Si C Si C Si C Cr Cr Cr Cr Cr Cr Cr Cr Cr Cr Cr Cr", "substrate_atoms": 24, "positions_from_the_learned_potential_A": [[1.53, 1.95, 7.53], [3.07, 1.13, 7.29], [3.08, 0.0, 8.76], [1.54, 3.29, 8.8], [1.54, 2.17, 10.37], [3.07, 1.08, 10.34], [3.08, 0.0, 11.88], [1.54, 3.27, 11.89], [1.54, 2.18, 13.42], [0.0, 1.09, 13.42], [0.0, 0.0, 14.96], [1.54, 3.26, 14.96], [1.54, 2.18, 16.5], [0.0, 1.09, 16.5], [0.0, 0.0, 18.04], [1.54, 3.26, 18.04], [1.54, 2.18, 19.57], [3.08, 1.09, 19.57], [0.0, 4.35, 21.09], [1.54, 3.27, 21.12], [1.54, 2.18, 22.68], [3.08, 1.11, 22.6], [0.0, 0.03, 24.12], [1.54, 3.21, 24.26], [1.54, 2.36, 35.91], [0.0, 0.18, 35.91], [1.54, 0.18, 33.92], [0.0, 2.36, 33.92], [1.54, 2.36, 31.93], [0.0, 0.18, 31.93], [1.54, 0.18, 29.94], [0.0, 2.36, 29.94], [1.54, 2.36, 27.95], [0.0, 0.18, 27.95], [1.54, 0.18, 25.96], [0.0, 2.36, 25.96]], "relaxed_positions_A": [[1.53, 1.95, 7.53], [3.07, 1.13, 7.29], [3.08, 0.0, 8.76], [1.54, 3.29, 8.8], [1.54, 2.17, 10.37], [3.07, 1.08, 10.34], [3.08, 0.0, 11.88], [1.54, 3.27, 11.89], [1.54, 2.18, 13.42], [0.0, 1.09, 13.42], [0.0, 0.0, 14.96], [1.54, 3.26, 14.96], [1.54, 2.18, 16.5], [0.0, 1.09, 16.5], [0.0, 0.0, 18.04], [1.54, 3.26, 18.04], [1.54, 2.19, 19.58], [3.08, 1.11, 19.56], [0.0, 4.38, 21.1], [1.54, 3.3, 21.12], [1.54, 2.23, 22.67], [3.08, 1.16, 22.61], [0.0, 0.06, 24.11], [1.54, 3.3, 24.21], [1.54, 2.24, 36.09], [0.0, 0.06, 36.09], [1.54, 0.06, 34.1], [0.0, 2.24, 34.1], [1.54, 2.24, 32.12], [0.0, 0.06, 32.12], [1.54, 0.06, 30.06], [0.0, 2.23, 30.05], [1.54, 2.22, 27.99], [0.0, 0.04, 28.01], [1.54, 0.06, 26.06], [0.0, 2.16, 25.84]], "largest_force_eV_per_A": 0.045}, "notes_on_the_results": {"warnings": ["Alone, the slab of SiC has states deep in its gap, as a face that isn't fully reconstructed does. Its bare levels, the dipole and the work may therefore be far from a real surface's, and so may the line-up where the crystals hardly bond."]}, "run_times": ["structure search with the learned potential PET-MAD and D3 (36 atoms): 120 s on 16 vCPUs (AMD EPYC).", "r²SCAN+rVV10 potentials and edges of a bulk crystal in our DFT code (2 atoms): 6 s on 16 vCPUs (Intel Xeon).", "HSE06 band edges of a bulk crystal in our DFT code (2 atoms): 8 s on 16 vCPUs (Intel Xeon).", "r²SCAN+rVV10 relaxation of a slab in our DFT code, 3 runs (12 to 36 atoms): 35 to 281 s each on 16 vCPUs (AMD EPYC, Intel Xeon).", "r²SCAN+rVV10 single point of a slab in our DFT code, 3 runs (12 to 36 atoms): 14 to 134 s each on 16 vCPUs (AMD EPYC, Intel Xeon)."]}